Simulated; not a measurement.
{"formula": "KCaSiO3(OH)", "space_group": "P2_1", "property": "band gap", "method": {"name": "HSE06, without phonons or spin–orbit coupling, but for the values that name the coupling", "program": "dft"}, "notes": ["Coordinates of k are in the reciprocal axes of the conventional cell."], "values": {"band_gap_eV": 6.12, "gap_type": "direct", "valence_top_at": "Γ", "conduction_bottom_at": "Γ", "least_direct_gap_eV": 6.12, "band_gap_with_spin_orbit_eV": 6.12}, "structure": {"cell": {"a": 5.549, "b": 7.447, "c": 5.605, "beta": 118.93}, "sites": [["K", "2a", 0.1448, 0, 0.2814], ["Ca", "2a", 0.4942, 0.2476, 0.0063], ["H", "2a", 0.4604, 0.7309, 0.4612], ["Si", "2a", 0.1803, 0.489, 0.372], ["O", "2a", 0.1527, 0.9984, 0.7871], ["O", "2a", 0.3101, 0.6715, 0.2904], ["O", "2a", 0.3045, 0.3235, 0.2762], ["O", "2a", 0.3137, 0.4937, 0.7021]], "relaxed_in": "r²SCAN", "starting_structure": "a calculated one from the Materials Project"}, "ground_state": {"method": "r²SCAN", "program": "dft", "energy_above_hull_meV_per_atom": 17, "band_gap_eV": 5.04, "magnetic_order": "none"}, "notes_on_the_results": {"notes": ["The valence bands are as high at the zone-boundary point k = (0, 0.5, 0), to within 0.01 eV.", "Spin–orbit coupling doesn't change the gap in r²SCAN on this structure, and so is taken not to change HSE06's."], "on_the_method": {"known_error": "In our tests on 19 crystals other than halides to which it gave over 6 eV, HSE06 missed the measured gap, mostly an edge of absorption, by 0.65 eV on average, and was usually too narrow."}}, "run_times": {"this_property": ["HSE06 single point with band energies (16 atoms, 32 k-points, bands at 4 k-points): 13 s on 16 vCPUs (AMD EPYC).", "r²SCAN+SOC single point with band energies (16 atoms, 48 k-points, with a search for the band edges over many further k-points): 63 s on 16 vCPUs (Intel Xeon).", "Together these used 20 vCPU-minutes.", "Of these, the runs added for a study of the band edges with spin–orbit coupling (methods run: r²SCAN+SOC) used 17 vCPU-minutes.", "A calculation may also rest on runs that weren't added for it."]}}